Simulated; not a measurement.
{"formula": "K2Ce2CrSe6", "space_group": "C2/m", "property": "band gap", "method": {"name": "HSE06, without phonons or spin–orbit coupling", "program": "The DFT code, with its own PAW data", "known_error": "In our tests on 44 magnetic insulators of 3d metals, HSE06 missed the measured gap, mostly an edge of absorption, by 0.7 eV on average, and was usually too wide."}, "notes": ["HSE06 can open a false gap in a magnetic chalcogenide, pnictide or intermetallic compound of V, Cr, Fe, Co or Ni that is really a metal, or make a real gap far too wide: in one of our tests three times the measured one.", "The remaining notes are on the crystal's structure and ground state.", "r²SCAN leaves the 4f electron of trivalent Ce at the Fermi level, which can make an insulator a metal. A partly filled 4f shell has several states in r²SCAN, and a calculation can end in one that is up to 0.1 eV per atom above the lowest.", "Without a U, r²SCAN+rVV10 can turn an insulating sulfide or selenide with moments into a metal, as r²SCAN did GaV₄S₈ in our tests, though most such metals had no gap in HSE06 either.", "r²SCAN+rVV10 can give a metal moments that are too large, or that the real one lacks, and can choose the wrong order."], "caution": "The crystal's structure or ground state is in some doubt; see the notes after the results.", "values": {"band_gap_eV": 1.67, "gap_type": null, "least_direct_gap_eV": null}, "structure": {"cell": {"a": 7.115, "b": 12.109, "c": 8.053, "beta": 107.8}, "sites": [["K", "4g", 0, 0.1738, 0], ["Ce", "4h", 0, 0.3331, 0.5], ["Cr", "2c", 0, 0, 0.5], ["Se", "4i", 0.2312, 0, 0.3032], ["Se", "8j", 0.2228, 0.1516, 0.6995]], "relaxed_in": "r²SCAN+rVV10", "starting_structure": "a calculated one from the Alexandria database"}, "ground_state": {"method": "r²SCAN+rVV10", "program": "dft", "energy_above_hull_meV_per_atom": 88, "band_gap_eV": 0.0, "magnetic_order": "ferromagnetic", "kind_of_order_is_decided_in_this_method": false}, "notes_on_the_results": {"notes": ["By itself the majority spin has a gap of 1.67 eV, and the minority spin one of 1.94.", "The band edges were sought over the whole zone, but the least direct gap wasn't.", "HSE06's state is the lowest that the DFT code found in a search among other orbitals, spin states and valences, in the ground state's cell and magnetic order.", "It lies 7.9 meV per atom below the state that HSE06 reaches without a search, which over the whole zone has no gap, or one under 0.05 eV.", "Atoms of Ce whose moments are alike in size in r²SCAN+rVV10, at about 0.61 μB, have from 0.07 to 1.01 μB in it.", "Its electrons have less symmetry than the structure, which wasn't relaxed in that state.", "A distortion would probably widen the gap.", "The search can miss a lower state, and doesn't try orders of the charges or orbitals that need a larger cell.", "The gap is from a k-mesh of 48 points, and changes by under 1% on one of 144.", "The structure was relaxed as a metal's, since r²SCAN+rVV10 leaves it no gap.", "The remaining notes are on the crystal's structure and ground state.", "The magnetic order is undecided, since the lowest states are too close to rank with confidence.", "The ground state's Fermi level lies less than 0.1 eV above a gap of about 0.8 eV, with 1 electron between them for every 11 atoms, and less than 0.1 eV below a gap of about 0.6 eV, with 1 hole between them for every 11 atoms."]}, "run_times": {"this_property": ["HSE06 single point (11 atoms, 48 k-points, spin-polarised): 99 s on 16 vCPUs (Intel Xeon).", "HSE06 search for a lower state of the electrons (11 atoms, 48 k-points, spin-polarised): 14 min on 16 vCPUs (Intel Xeon).", "HSE06 single point with a search for the band edges (11 atoms, 48 k-points, spin-polarised): 53 s on 16 vCPUs (Intel Xeon).", "HSE06 single point with a search for the band edges, on a denser k-mesh (11 atoms, 144 k-points, spin-polarised): 2.2 min on 16 vCPUs (Intel Xeon).", "HSE06 single point, repeated for the band edges of the state without a search (11 atoms, 48 k-points, spin-polarised): 96 s on 16 vCPUs (Intel Xeon).", "HSE06 single point for the band edges of the state without a search (11 atoms, 48 k-points, spin-polarised): 26 s on 16 vCPUs (Intel Xeon).", "Together these used 5.6 vCPU-hours."]}}